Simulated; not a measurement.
{"material": "amorphous SiO₂/largely crystalline HfO₂ with an oxide layer of 50% Dy and 50% La", "family": "dipole layers between amorphous silica and largely crystalline hafnia", "design": {"dopant": "La", "codopant": "Dy", "share": 50}, "added_cations_1e14_per_cm2": {"Dy": 3.63, "La": 3.63}, "method": "Learned potentials made this structure. NEP89 quenched the two films, and PET-MAD relaxed them, and then, with every mass set to 25 u, melted the middle of the stack at 5000 K, held it at 3200 K for 4.5 ps, cooled it to 1400 K in 9 ps and then to 100 K, and relaxed it. r²SCAN in our DFT code at 500 eV (PAW, Γ point, dipole correction) then relaxed it for up to 12 steps, towards 0.12 eV/Å. Atoms tagged 0 stayed where the potentials put them, and those tagged 2 moved as one body. The undoped stacks' and crystalline oxides' values were calculated beforehand in our DFT code, with the same PAW files. A threshold shift is the vacuum step of a blank, which is the same stack with a layer of HfO₂, less this stack's. The learned potential is poor for open 4f shells, so it melted Y in place of Dy, and only the DFT relaxation tells the two apart. There Dy is trivalent, with its 4f electrons held in the core, so their levels are left out of the gap.", "check_against_measurements": "This method missed its check: for six elements, differences between mean shifts were 0.32 V off, where 0.25 was allowed and predicting no change gives 0.44. That supports a large change's direction, and not its size. The other quantities are unchecked. Measured with Dy alone, in other stacks: about −0.25 V from a 1 nm cap, of which an unknown share reached the interface (Van Elshocht et al., Journal of Vacuum Science and Technology B 27, 209, 2009).", "limits": "There is no silicon channel, gate metal or fixed charge, and the layer was put at the interface by hand. The potentials have no explicit long-range electrostatics. PET-MAD's energies favour large dipoles more than r²SCAN's do, so it probably exaggerates differences between layers. The slab's free faces can set its gap. The melt's height is fixed by an assumed volume for each oxide, which the added thickness mostly repeats.", "note": "This is one small glass. Its step scatters from glass to glass by 0.6 to 1.2 V, depending on the layer, so only the mean of many is a prediction. A state's shares are as our DFT code divides it among the atoms, and another division would give other shares.", "caution": "Some of these results are doubtful; see the notes after them.", "zero_of_the_shifts": "The blank only adds HfO₂ to HfO₂, which should shift nothing, yet its vacuum step lies 0.26 ± 0.05 V from that of the stack with no layer, for an unknown cause. So the zero of these shifts is unsure by about that much, and those from the blank were mostly more negative than the measured ones.", "threshold_shift_of_all_cells_V": {"mean": -0.479, "standard_error": 0.073, "cells": 128, "mean_from_the_stack_with_no_layer": -0.215}, "r2SCAN": {"vacuum_step_hafnia_less_silica_eV": -1.729, "slab_gap_eV": 3.667, "highest_filled_state_shares": {"O": 0.95, "Si": 0.0, "Hf": 0.04, "La": 0.01, "Dy": 0.0}, "lowest_empty_state_shares": {"O": 0.43, "Si": 0.0, "Hf": 0.56, "La": 0.0, "Dy": 0.0}, "threshold_shift_V": 0.44, "largest_force_left_eV_per_angstrom": 0.097, "dopants": {"Dy": {"effective_coordination_number": 5.0, "oxygen_bond_angstrom": 2.233, "share_of_its_oxygens_on_Si": 0.33, "share_of_its_oxygens_on_Hf": 0.62}, "La": {"effective_coordination_number": 5.95, "oxygen_bond_angstrom": 2.484, "share_of_its_oxygens_on_Si": 0.26, "share_of_its_oxygens_on_Hf": 0.74}}, "Si_O_Si_bridges": 45, "oxygens_on_one_Si": 7, "O_O_bonds": 0}, "structure_from_the_learned_potentials": {"cell_angstrom": [10.5, 10.5, 29.0], "elements": "O O O Si O Si Si Si Si O O O Si O O Si O O Si O Si O O Si O Si O Si O Si O O O O O Si O O Si O Si O O O O O O Si O O O O O O O Si O Si Si Si Si O Si O O O O O Si O O O O Hf O Hf Hf O O O O O O O O O Hf Hf O O O Hf O Hf O O O O Hf O Hf O O O Hf O Hf Hf O O O O Hf Hf Hf O Hf Hf O Hf O O O Hf Hf Hf O O O Hf O Hf O O O O O O O O Hf O O O O O La La O La O Dy Dy O O Dy O Dy La O O O O O", "tags": "10100111100101111100001100001000111111010101001000010001111010110101010022122122122221112121112222212211211121221221111211112212122111212111122211111111111111111111", "positions_angstrom": [[2.238, 4.559, 10.429], [8.64, 5.703, 7.399], [2.381, 9.84, 8.863], [5.654, 4.928, 6.59], [6.681, 10.021, 8.699], [6.238, 1.052, 8.954], [2.056, 7.35, 14.422], [1.726, 4.132, 11.937], [1.313, 4.633, 9.074], [6.353, 4.644, 8.036], [8.553, 8.902, 7.281], [1.982, 10.321, 11.816], [1.719, 0.686, 8.38], [8.459, 0.666, 11.954], [8.872, 6.116, 11.54], [8.934, 9.694, 11.468], [5.039, 0.971, 10.012], [10.292, 9.077, 12.126], [2.967, 1.622, 5.811], [2.766, 3.223, 5.5], [8.082, 9.222, 8.778], [2.188, 3.916, 7.869], [7.75, 7.713, 9.47], [2.097, 1.369, 11.319], [8.873, 7.211, 5.252], [7.969, 4.474, 8.246], [9.904, 9.843, 5.24], [2.728, 4.519, 6.454], [8.73, 3.268, 11.72], [0.227, 0.651, 5.781], [0.451, 7.987, 6.622], [4.494, 1.259, 5.318], [3.578, 1.882, 11.774], [9.139, 9.851, 9.841], [8.094, 4.687, 9.806], [2.752, 8.338, 9.268], [1.578, 1.533, 9.774], [6.25, 6.536, 11.562], [8.563, 2.838, 5.858], [1.27, 2.507, 12.161], [8.208, 5.837, 5.828], [7.459, 1.823, 9.746], [2.876, 1.287, 7.405], [6.264, 2.254, 12.012], [8.455, 3.114, 7.472], [5.592, 3.574, 5.724], [0.209, 4.792, 12.103], [9.53, 8.482, 6.068], [0.432, 0.506, 7.397], [6.58, 5.996, 5.781], [1.726, 0.815, 5.119], [1.485, 8.044, 10.333], [4.114, 5.325, 6.715], [0.811, 6.047, 8.408], [7.326, 1.817, 5.443], [7.64, 7.1, 10.986], [5.193, 10.39, 12.498], [5.038, 1.201, 11.628], [1.361, 8.792, 11.759], [1.43, 6.865, 7.156], [7.759, 2.033, 11.351], [1.761, 5.754, 6.005], [9.374, 4.556, 10.875], [10.417, 4.046, 9.67], [8.563, 4.352, 5.173], [2.805, 4.532, 13.026], [5.712, 1.647, 7.557], [4.065, 8.182, 10.135], [5.797, 2.002, 5.986], [7.789, 8.569, 11.836], [2.737, 7.598, 7.786], [9.898, 2.016, 5.477], [8.205, 3.154, 22.068], [9.679, 10.153, 23.452], [7.562, 4.647, 14.456], [9.681, 3.153, 23.452], [1.842, 8.403, 22.349], [7.385, 8.649, 20.272], [0.475, 4.901, 23.82], [2.955, 6.653, 22.064], [9.438, 1.35, 20.115], [5.676, 6.655, 21.871], [8.534, 1.404, 23.881], [3.283, 4.903, 23.879], [8.203, 6.656, 22.068], [7.885, 3.671, 19.358], [5.987, 3.112, 19.517], [2.772, 10.086, 19.441], [0.474, 8.404, 23.823], [6.256, 2.766, 17.482], [5.675, 10.154, 21.871], [6.124, 10.085, 19.26], [4.47, 0.925, 19.204], [0.942, 6.615, 19.623], [0.428, 3.152, 21.864], [5.723, 1.403, 23.828], [2.957, 3.154, 22.064], [8.534, 8.406, 23.881], [4.429, 3.152, 23.454], [8.904, 2.975, 16.828], [7.092, 1.405, 22.356], [3.282, 1.404, 23.878], [8.242, 10.333, 18.39], [3.582, 6.406, 18.216], [7.094, 4.904, 22.354], [0.203, 2.936, 18.569], [4.849, 6.832, 19.668], [9.348, 9.782, 20.045], [0.426, 10.152, 21.865], [3.796, 3.148, 15.613], [0.426, 6.654, 21.866], [8.535, 4.906, 23.88], [10.32, 4.681, 17.288], [7.09, 8.405, 22.358], [1.844, 4.902, 22.349], [2.006, 1.399, 20.27], [3.64, 4.91, 16.772], [2.292, 2.942, 19.008], [2.422, 1.621, 17.493], [4.426, 10.153, 23.455], [1.919, 8.331, 20.243], [6.164, 5.193, 20.062], [1.876, 4.825, 20.198], [7.3, 4.219, 16.368], [1.843, 1.404, 22.348], [9.679, 6.654, 23.452], [0.686, 6.553, 17.646], [5.724, 4.903, 23.825], [5.063, 7.379, 14.031], [4.427, 6.652, 23.455], [5.678, 3.153, 21.87], [9.588, 1.265, 17.771], [0.412, 10.221, 18.744], [0.05, 0.679, 16.174], [3.281, 8.403, 23.877], [4.522, 8.839, 19.828], [0.474, 1.404, 23.82], [6.765, 1.345, 20.244], [4.129, 3.678, 18.586], [9.78, 7.857, 19.609], [9.572, 3.277, 20.223], [2.954, 10.154, 22.065], [8.203, 10.154, 22.068], [5.722, 8.403, 23.83], [2.53, 8.684, 15.218], [2.953, 6.162, 15.21], [0.784, 8.922, 16.761], [4.66, 8.123, 16.368], [0.084, 4.326, 15.288], [1.576, 2.534, 15.304], [8.46, 5.664, 17.114], [9.562, 5.57, 13.864], [8.023, 6.533, 19.185], [9.867, 5.231, 19.499], [5.525, 5.307, 16.163], [4.545, 1.472, 17.04], [6.138, 7.331, 18.313], [4.992, 8.342, 12.057], [5.118, 5.203, 13.63], [2.225, 7.826, 12.805], [2.866, 9.34, 17.657], [0.456, 7.127, 14.628], [1.823, 4.13, 17.216], [5.676, 10.063, 17.249]]}, "structure_after_r2SCAN": {"cell_angstrom": [10.5, 10.5, 29.0], "elements": "O O O Si O Si Si Si Si O O O Si O O Si O O Si O Si O O Si O Si O Si O Si O O O O O Si O O Si O Si O O O O O O Si O O O O O O O Si O Si Si Si Si O Si O O O O O Si O O O O Hf O Hf Hf O O O O O O O O O Hf Hf O O O Hf O Hf O O O O Hf O Hf O O O Hf O Hf Hf O O O O Hf Hf Hf O Hf Hf O Hf O O O Hf Hf Hf O O O Hf O Hf O O O O O O O O Hf O O O O O La La O La O Dy Dy O O Dy O Dy La O O O O O", "tags": "10100111100101111100001100001000111111010101001000010001111010110101010022122122122221112121112222212211211121221221111211112212122111212111122211111111111111111111", "positions_angstrom": [[2.22, 4.644, 10.407], [8.64, 5.703, 7.399], [2.469, 9.893, 8.866], [5.654, 4.928, 6.59], [6.681, 10.021, 8.699], [6.225, 1.048, 8.957], [1.945, 7.75, 14.274], [1.628, 4.24, 11.875], [1.298, 4.636, 9.052], [6.353, 4.644, 8.036], [8.553, 8.902, 7.281], [1.926, 10.444, 11.718], [1.719, 0.686, 8.38], [8.343, 0.736, 11.934], [8.846, 6.225, 11.439], [8.873, 9.797, 11.43], [5.079, 0.878, 10.079], [10.226, 9.206, 12.091], [2.967, 1.622, 5.811], [2.766, 3.223, 5.5], [8.082, 9.222, 8.778], [2.188, 3.916, 7.869], [7.727, 7.729, 9.416], [2.034, 1.494, 11.245], [8.873, 7.211, 5.252], [7.969, 4.474, 8.246], [9.904, 9.843, 5.24], [2.728, 4.519, 6.454], [8.718, 3.314, 11.696], [0.227, 0.651, 5.781], [0.451, 7.987, 6.622], [4.494, 1.259, 5.318], [3.514, 2.067, 11.611], [9.119, 9.904, 9.815], [8.075, 4.712, 9.801], [2.711, 8.359, 9.25], [1.503, 1.6, 9.708], [6.196, 6.635, 11.493], [8.563, 2.838, 5.858], [1.187, 2.618, 12.075], [8.208, 5.837, 5.828], [7.425, 1.876, 9.714], [2.876, 1.287, 7.405], [6.211, 2.423, 11.94], [8.455, 3.114, 7.472], [5.592, 3.574, 5.724], [0.131, 4.922, 12.057], [9.53, 8.482, 6.068], [0.432, 0.506, 7.397], [6.58, 5.996, 5.781], [1.726, 0.815, 5.119], [1.346, 8.174, 10.21], [4.114, 5.325, 6.715], [0.811, 6.047, 8.408], [7.326, 1.817, 5.443], [7.588, 7.144, 10.919], [5.055, 10.676, 12.663], [4.974, 1.375, 11.636], [1.284, 8.931, 11.636], [1.43, 6.865, 7.156], [7.703, 2.131, 11.313], [1.761, 5.754, 6.005], [9.359, 4.604, 10.86], [10.403, 4.057, 9.66], [8.563, 4.352, 5.173], [2.621, 4.6, 13.049], [5.712, 1.647, 7.557], [3.973, 8.163, 10.176], [5.797, 2.002, 5.986], [7.715, 8.658, 11.759], [2.737, 7.598, 7.786], [9.898, 2.016, 5.477], [8.065, 3.988, 21.718], [9.538, 10.986, 23.103], [7.48, 5.18, 14.27], [9.54, 3.987, 23.103], [1.701, 9.236, 22.0], [7.299, 9.456, 19.928], [0.334, 5.735, 23.47], [2.814, 7.486, 21.715], [9.392, 2.136, 19.74], [5.535, 7.488, 21.521], [8.393, 2.238, 23.531], [3.142, 5.737, 23.529], [8.062, 7.49, 21.719], [7.785, 4.441, 18.827], [5.905, 3.873, 19.201], [2.63, 10.926, 19.008], [0.333, 9.237, 23.474], [6.08, 3.444, 17.194], [5.534, 10.987, 21.522], [6.036, 10.852, 18.91], [4.422, 1.679, 18.856], [0.85, 7.44, 19.32], [0.288, 3.986, 21.515], [5.582, 2.236, 23.478], [2.816, 3.987, 21.715], [8.394, 9.239, 23.532], [4.288, 3.986, 23.105], [8.842, 3.639, 16.507], [6.951, 2.238, 22.007], [3.141, 2.238, 23.528], [8.231, 11.114, 18.032], [3.538, 7.233, 17.88], [6.953, 5.738, 22.005], [0.119, 3.75, 18.269], [4.802, 7.631, 19.343], [9.263, 10.58, 19.706], [0.285, 10.986, 21.516], [3.887, 3.864, 15.394], [0.286, 7.487, 21.516], [8.394, 5.739, 23.53], [10.312, 5.455, 16.994], [6.949, 9.238, 22.008], [1.703, 5.735, 22.0], [1.913, 2.197, 19.954], [3.676, 5.581, 16.626], [2.196, 3.774, 18.764], [2.381, 2.398, 17.312], [4.285, 10.986, 23.106], [1.827, 9.16, 19.88], [6.204, 5.986, 19.814], [1.794, 5.669, 19.876], [7.26, 4.87, 16.208], [1.702, 2.237, 21.999], [9.538, 7.487, 23.103], [0.642, 7.31, 17.362], [5.583, 5.736, 23.475], [5.018, 7.825, 13.79], [4.286, 7.485, 23.105], [5.537, 3.986, 21.521], [9.614, 2.01, 17.425], [0.41, 10.976, 18.409], [0.066, 1.396, 15.822], [3.14, 9.237, 23.527], [4.44, 9.611, 19.443], [0.333, 2.238, 23.471], [6.708, 2.148, 19.917], [4.054, 4.539, 18.464], [9.687, 8.667, 19.223], [9.387, 4.07, 19.87], [2.813, 10.987, 21.716], [8.062, 10.988, 21.719], [5.581, 9.237, 23.48], [2.456, 9.148, 14.91], [2.895, 6.611, 14.976], [0.724, 9.66, 16.371], [4.631, 8.786, 16.032], [0.043, 4.942, 15.053], [1.609, 3.276, 14.985], [8.451, 6.394, 16.793], [9.45, 6.108, 13.683], [7.967, 7.308, 18.85], [9.782, 6.009, 19.244], [5.523, 6.033, 15.973], [4.449, 2.072, 16.684], [6.092, 8.061, 17.985], [5.176, 8.678, 11.864], [5.022, 5.599, 13.542], [2.094, 7.934, 12.64], [2.858, 10.247, 17.192], [0.338, 7.643, 14.529], [1.81, 4.892, 16.964], [5.666, 10.739, 16.924]]}, "notes_on_the_results": {"known_limit": "Where our DFT code holds a lanthanide's 4f shell in the core, it uses pslibrary's PAW files with an added f projector. That projector was set by agreement with VASP, so a repeat in VASP isn't wholly independent. "}, "run_times": ["melt and quench of 2 cells with the learned potential PET-MAD, 64 runs (164 atoms): 2,774 to 5,912 s each on 4 vCPUs (AMD EPYC, Intel Xeon).", "r²SCAN relaxation in our DFT code, 128 runs (164 atoms): 111 to 2,070 s each on 16 vCPUs (AMD EPYC, Intel Xeon).", "HSE06 single point in our DFT code, 4 runs (164 atoms): 469 to 1,177 s each on 16 vCPUs (AMD EPYC, Intel Xeon)."]}